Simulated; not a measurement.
{"formula": "ZrSnTe4", "space_group": "Cmc2_1", "property": "spin–orbit splittings at the band edges", "method": {"name": "r²SCAN with spin–orbit coupling", "program": "dft", "known_error": "In our tests on 11 semiconductors with no atom heavier than tellurium, r²SCAN's split-off energies were typically 5% under the measured ones (in Carrier and Wei, arXiv:cond-mat/0403409), while its gaps are usually too narrow, and its spin splittings have had only one test against measurement (Sakano et al., arXiv:1205.3005)."}, "notes": ["The bands, and so the gap, were made self-consistent with spin–orbit coupling, with no atom moved.", "Coordinates of k are in the reciprocal axes of the conventional cell."], "caution": "Some of these results are doubtful; see the notes after them.", "structure": {"cell": {"a": 4.075, "b": 16.439, "c": 11.46}, "sites": [["Zr", "4a", 0, 0.1497, 0], ["Sn", "4a", 0, 0.2754, 0.1899], ["Te", "4a", 0, 0.1099, 0.7364], ["Te", "4a", 0, 0.2256, 0.4306], ["Te", "4a", 0, 0.4, 0.6811], ["Te", "4a", 0, 0.4821, 0.4737]], "relaxed_in": "r²SCAN+rVV10", "starting_structure": "a calculated one, made by putting other elements into a structure from the Materials Project or the Crystallography Open Database and relaxing it with the learned potential PET-OMat"}, "values": {"r²SCAN_gap_without_the_coupling_eV": 0.36, "r²SCAN_gap_with_the_coupling_eV": 0.27, "valence_top_at": "near k = (0.03, 0.99, 0)", "conduction_bottom_at": "near k = (0.01, 0.01, 0.48)", "valence_spin_splitting_meV": 73, "valence_spin_splitting_coefficient_α_eV_Å": 0.85, "conduction_spin_splitting_meV": 4}, "ground_state": {"method": "r²SCAN+rVV10", "program": "dft", "energy_above_hull_meV_per_atom": 5, "magnetic_order": "none"}, "notes_on_the_results": {"notes": ["r²SCAN's gap with the coupling, 0.27 eV, is well under HSE06's with spin–orbit coupling, 0.50, which can make the spin splittings many times too large.", "Without the coupling, the valence edge at the zone-boundary point k = (0, 1, 0) has three levels within 537 meV. With it, the second pair of levels there lies 374 meV lower than the first, and the third 678 meV lower. The closest fit to one threefold level has a split-off energy of 349 meV. That doesn't count as a value, since levels so far apart may be unrelated, and fit by chance.", "Without the coupling, the conduction edge isn't a threefold level that lies clear of the other bands, so it gets no split-off energy.", "Spins at the valence edge: the band's two branches lie 73 meV apart. The edge lies 0.054 Å⁻¹ from the zone-boundary point k = (0, 1, 0), where time reversal makes them meet, and 24 meV higher than the band there. Near that point they part by 2αk, with a linear coefficient α of 0.85 eV Å along [1 0 0] and next to nothing across it. The spins keep mostly to one axis, along [0 1 0]. Their component along it makes up 99% of their squared length, with each direction of k weighted by its splitting squared. Rashba's pattern makes up 58% of the spins' squared length, with the same weights.", "Spins at the conduction edge: the band's two branches lie 4.0 meV apart. The edge lies 0.016 Å⁻¹ from the zone-boundary point k = (0, 0, 0.5), where time reversal makes them meet, and 1.9 meV lower than the band there. At that point the level is fourfold, or nearly, so no one linear coefficient describes it. In the directions that were tried, a step of 0.004 Å⁻¹ parts the two levels nearest the gap as an α of up to 0.12 eV Å would, which doesn't count.", "The remaining notes are on the crystal's structure and ground state.", "In r²SCAN+rVV10, a gap as narrow as this crystal's is often half the real one, or less."]}, "run_times": {"this_property": ["r²SCAN single point, 2 runs (12 atoms): 15 s (24 k-points) and 17 s (120 k-points) on 4 vCPUs.", "r²SCAN single point with band energies, 2 runs (12 atoms, 81 k-points): 40 s (bands at 8 k-points) and 41 s (bands at 72 k-points) on 4 vCPUs (Intel Xeon).", "r²SCAN+SOC single point with band energies (12 atoms, 40 k-points, with a search for the band edges over many further k-points): 95 s on 16 vCPUs (AMD EPYC).", "Together these used 33 vCPU-minutes."]}}